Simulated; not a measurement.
{"formula": "La2YAs3", "space_group": "I4/mmm", "property": "relaxed structure and formation energy", "method": {"name": "r²SCAN+rVV10", "program": "dft"}, "notes": ["A learned potential took the relaxation's first steps, and DFT finished it. No distortion of lower symmetry was looked for, except any that an order of spins or orbitals brings, so the crystal may be unstable against one.", "The hull is built from a list of measured and predicted phases of these elements, in the same method. Most of those were relaxed by a learned potential and then loosely by DFT, which in a few left the potential's cell as it was.", "In our tests the cohesive energies of 22 transition metals missed by 0.4 eV per atom on average, and a compound carries its elements' errors in proportion.", "A label such as As1 counts that element's sites, in the structure's order."], "caution": "Some of these results are doubtful; see the notes after them.", "values": {"formation_energy_eV_per_atom": -1.801, "energy_above_hull_meV_per_atom": 32, "cohesive_energy_eV_per_atom": 5.46, "band_gap_eV": 0.0, "states_at_fermi_level_per_eV_per_atom": 0.04, "unenhanced_sommerfeld_coefficient_mJ_per_K2_per_mol_of_atoms": 0.1, "density_g_per_cm3": 5.87, "volume_Å3_per_atom": 27.87, "magnetic_order": "none", "dimensions_of_bonding": 3, "is_polar": false, "nearest_neighbours_Å": {"Y–As": 2.95, "La–As": 3.0}, "neighbours": {"La": "6 As (1 at 3.00, 4 at 3.04 and 1 at 3.12 Å) [LaAs₆ octahedron]", "Y": "6 As (2 at 2.95 and 4 at 3.04 Å) [YAs₆ octahedron]", "As1": "2 La at 3.00 Å and 4 Y at 3.04 Å", "As2": "1 Y at 2.95 Å and 5 La (4 at 3.04 and 1 at 3.12 Å)"}, "lowest_mixture_of_other_formulas": [{"formula": "LaAs", "space_group": "Fm-3m", "share_of_atoms": 0.667, "formation_energy_eV_per_atom": -1.834, "structure_is_from": "the Materials Project"}, {"formula": "YAs", "space_group": "Fm-3m", "share_of_atoms": 0.333, "formation_energy_eV_per_atom": -1.831, "structure_is_from": "the Materials Project"}], "energy_above_that_mixture_meV_per_atom": 32}, "structure": {"cell": {"a": 4.293, "c": 18.144}, "sites": [["La", "4e", 0, 0, 0.3347], ["Y", "2a", 0, 0, 0], ["As", "2b", 0, 0, 0.5], ["As", "4e", 0, 0, 0.1627]], "relaxed_in": "r²SCAN+rVV10", "before_relaxation": {"source": "a calculated one from the Alexandria database", "space_group": "I4/mmm", "cell": {"a": 4.305, "c": 18.194}, "sites": [["La", "4e", 0, 0, 0.3347], ["Y", "2a", 0, 0, 0], ["As", "2b", 0, 0, 0.5], ["As", "4e", 0, 0, 0.1629]]}}, "notes_on_the_results": {"notes": ["The states at the Fermi level are averaged over about 0.1 eV. Its bands overlap so little that this average may be what gives it most of them, so they and the Sommerfeld coefficient are only rough.", "Through its 6 As, La shares edges with 8 La and 4 Y, and corners with 5 La (La–As–La 178 to 180°) and 1 Y. Through its 6 As, Y shares edges with 8 La and 4 Y, and corners with 2 La and 4 Y (Y–As–Y 180°).", "The formation energy is relative to double hcp La, hcp Y (ferromagnetic in r²SCAN+rVV10, unlike the real metal; the moments lower that metal by about 40 meV per Y atom) and grey As.", "Another structure of this formula, one from OQMD in space group P-3m1, lies 20 meV per atom below the crystal. That structure has a formation energy of −1.821 eV per atom and 27.7 Å³ per atom, and is listed with 6 atoms in its primitive cell. On its own mesh of k-points, that structure's gap is zero in r²SCAN+rVV10.", "No lower state came from starting with parallel spins.", "It has no gap, as the valence and conduction bands overlap, by at least 0.15 eV.", "Its bands, in r²SCAN+rVV10, touch or overlap only slightly, and that functional can close a real gap."], "on_the_method": {"known_error": "On compounds with a large volume per atom in our tests, it missed measured formation enthalpies by 0.06 eV per atom and volumes by 1.7% on average. Its competing phases and elements may have used any of our builds. Put on one zero, their energies agreed within 0.13 meV per atom in nine of ten, but about one magnetic run in fifty ended in another state."}}, "run_times": {"relaxation_and_ground_state": ["The learned potential PET-MAD, first guess at the structure, which DFT may not use (6 atoms): 10 s on 4 vCPUs (Intel Xeon).", "r²SCAN+rVV10 single point, 5 runs (6 atoms): from 10 s (243 k-points, light settings) to 26 s (512 k-points) on 4 vCPUs (Intel Xeon), summing to 87 s.", "r²SCAN+rVV10 relaxation (6 atoms, 243 k-points, 5 steps): 22 s on 4 vCPUs (Intel Xeon).", "r²SCAN+rVV10 single point with band energies, 2 runs (6 atoms, 243 k-points): 9 s (bands at 10 k-points) and 19 s (bands at 127 k-points) on 4 vCPUs (Intel Xeon).", "r²SCAN+rVV10 single point with band energies (6 atoms, 243 k-points, bands at 388 k-points): 14 s on 16 vCPUs (Intel Xeon).", "Together these used 14 vCPU-minutes."]}}